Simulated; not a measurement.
{"material": "amorphous SiO₂/largely crystalline HfO₂ with an oxide layer of 75% U and 25% Al", "family": "dipole layers between amorphous silica and largely crystalline hafnia", "design": {"dopant": "U", "codopant": "Al", "share": 25}, "added_cations_1e14_per_cm2": {"Al": 1.81, "U": 5.44}, "method": "Learned potentials made this structure. NEP89 quenched the two films, and PET-MAD relaxed them, and then, with every mass set to 25 u, melted the middle of the stack at 5000 K, held it at 3200 K for 4.5 ps, cooled it to 1400 K in 9 ps and then to 100 K, and relaxed it. r²SCAN at 500 eV (PAW, Γ point, dipole correction) then relaxed it for up to 12 steps, towards 0.12 eV/Å. Atoms tagged 0 stayed where the potentials put them, and those tagged 2 moved as one body. The undoped stacks' and crystalline oxides' values were calculated beforehand in the DFT code, with the same PAW files. A threshold shift is the vacuum step of a blank, which is the same stack with a layer of HfO₂, less this stack's.", "check_against_measurements": "This method missed its check: for six elements, differences between mean shifts were 0.32 V off, where 0.25 was allowed and predicting no change gives 0.44. That supports a large change's direction, and not its size. The other quantities are unchecked. Measured with Al alone, in other stacks: +40 mV for each 10¹⁴/cm² (Suarez-Segovia et al., IEEE Electron Device Letters), and +0.12 V for 0.56 nm of its oxide (Zheng et al., IEEE Transactions on Electron Devices, 2022). No measured shift was compared for U.", "limits": "There is no silicon channel, gate metal or fixed charge, and the layer was put at the interface by hand. The potentials have no explicit long-range electrostatics. PET-MAD's energies favour large dipoles more than r²SCAN's do, so it probably exaggerates differences between layers. The slab's free faces can set its gap. The melt's height is fixed by an assumed volume for each oxide, which the added thickness mostly repeats.", "note": "This is one small glass. Its step scatters from glass to glass by 0.6 to 1.2 V, depending on the layer, so only the mean of many is a prediction. A state's shares are as the DFT code divides it among the atoms, and another division would give other shares.", "zero_of_the_shifts": "The blank only adds HfO₂ to HfO₂, which should shift nothing, yet its vacuum step lies 0.26 ± 0.05 V from that of the stack with no layer, for an unknown cause. So the zero of these shifts is unsure by about that much, and those from the blank were mostly more negative than the measured ones. This layer's mean shift is negative from the blank and positive from the stack with no layer, so the calculation doesn't show which way it moves a threshold.", "threshold_shift_of_all_cells_V": {"mean": -0.113, "standard_error": 0.063, "cells": 118, "mean_from_the_stack_with_no_layer": 0.161}, "r2SCAN": {"vacuum_step_hafnia_less_silica_eV": -0.893, "slab_gap_eV": 1.307, "highest_filled_state_shares": {"O": 0.94, "Si": 0.0, "Hf": 0.05, "U": 0.0, "Al": 0.0}, "lowest_empty_state_shares": {"O": 0.1, "Si": 0.0, "Hf": 0.0, "U": 0.89, "Al": 0.0}, "threshold_shift_V": -0.476, "largest_force_left_eV_per_angstrom": 0.14, "dopants": {"Al": {"effective_coordination_number": 4.4, "oxygen_bond_angstrom": 1.793, "share_of_its_oxygens_on_Si": 0.0, "share_of_its_oxygens_on_Hf": 0.78}, "U": {"effective_coordination_number": 4.31, "oxygen_bond_angstrom": 1.998, "share_of_its_oxygens_on_Si": 0.15, "share_of_its_oxygens_on_Hf": 0.52}}, "Si_O_Si_bridges": 45, "oxygens_on_one_Si": 6, "O_O_bonds": 0}, "structure_from_the_learned_potentials": {"cell_angstrom": [10.5, 10.5, 30.0], "elements": "O O Si O O O O Si Si O O Si O O O Si O O Si Si Si O O Si O O O Si O O Si Si O O O O O Si Si O O O Si Si O O Si O O Si O O O O O O O O O Si O Si Si O O O O Si Si O O Si Hf O O O Hf Hf O O O Hf O Hf O Hf Hf O O Hf Hf O O O O Hf O O O O Hf Hf O Hf Hf O O O O O O O O O Hf Hf Hf Hf O O O O O Hf O O Hf O O O O Hf O O O Hf Hf O O O Hf O O O U O O Al U O O U U O O O O O O O O O O O O O O O O U O Al U", "tags": "10001011101011000110110111110011001110110101000100010101111001010000100011221212111121222222212221121212211211221112122212211111111212221122122111111111111111111111111111111", "positions_angstrom": [[8.991, 2.753, 10.224], [0.514, 7.755, 8.011], [7.578, 5.099, 6.049], [5.448, 2.96, 7.403], [9.392, 0.033, 11.061], [6.96, 9.418, 5.832], [7.322, 9.214, 10.058], [7.905, 2.384, 14.041], [3.364, 0.086, 9.498], [1.35, 4.02, 5.465], [8.761, 7.818, 11.585], [0.034, 3.964, 6.449], [0.793, 1.747, 10.613], [6.191, 0.809, 10.982], [3.249, 5.728, 5.695], [6.077, 6.374, 8.303], [7.47, 6.648, 5.475], [9.73, 6.272, 9.584], [9.795, 1.335, 10.149], [3.808, 7.034, 6.459], [3.222, 4.089, 12.485], [3.285, 7.309, 11.641], [5.039, 7.69, 5.63], [6.217, 0.327, 12.569], [10.288, 4.798, 18.044], [8.746, 2.784, 12.723], [3.056, 2.585, 11.943], [5.55, 4.662, 10.657], [6.71, 7.757, 7.736], [0.316, 5.029, 7.641], [6.215, 10.31, 9.647], [9.659, 6.55, 11.174], [4.504, 6.445, 7.833], [2.979, 3.756, 7.536], [4.6, 4.79, 11.961], [2.76, 0.234, 11.0], [6.88, 3.911, 11.138], [4.164, 3.02, 8.36], [8.447, 3.695, 11.431], [7.536, 9.817, 12.677], [4.05, 3.232, 5.212], [1.908, 6.169, 9.555], [5.555, 2.891, 5.797], [8.328, 9.338, 11.316], [9.461, 0.794, 8.643], [3.743, 1.508, 8.769], [9.966, 0.881, 7.114], [6.586, 1.534, 13.57], [0.534, 10.145, 6.801], [2.902, 4.169, 5.945], [2.411, 9.718, 8.54], [6.018, 6.038, 9.893], [6.595, 4.036, 5.285], [2.434, 4.261, 18.091], [0.008, 2.388, 6.837], [1.244, 1.248, 13.227], [4.726, 9.704, 9.577], [2.024, 4.945, 11.847], [0.618, 7.03, 11.683], [0.559, 6.25, 8.652], [9.084, 4.483, 5.883], [1.92, 1.424, 11.766], [1.488, 8.949, 7.455], [4.611, 3.829, 9.654], [8.576, 0.774, 6.303], [6.12, 1.372, 5.622], [6.996, 5.216, 7.584], [7.029, 0.372, 6.558], [2.031, 6.417, 11.179], [2.605, 8.134, 6.569], [6.599, 0.377, 8.182], [6.583, 7.89, 6.112], [1.537, 0.832, 17.904], [0.107, 5.645, 20.948], [6.44, 5.478, 24.78], [1.521, 0.23, 22.974], [4.307, 3.644, 20.766], [2.632, 8.976, 23.256], [0.891, 1.008, 19.801], [9.298, 3.728, 22.775], [2.742, 4.902, 20.959], [4.381, 7.51, 20.597], [1.287, 10.356, 15.849], [6.905, 0.13, 20.276], [3.997, 1.98, 24.744], [1.426, 5.44, 19.551], [0.045, 0.226, 24.361], [4.051, 0.23, 22.78], [9.246, 1.979, 24.735], [2.635, 1.979, 23.264], [7.882, 5.477, 23.252], [9.244, 5.482, 24.731], [6.441, 8.972, 24.78], [2.926, 2.143, 21.192], [1.188, 1.978, 24.788], [5.296, 0.224, 24.365], [4.048, 3.726, 22.78], [1.532, 9.338, 18.206], [5.531, 7.197, 18.835], [6.767, 3.725, 22.973], [6.677, 5.558, 19.431], [5.295, 7.224, 24.358], [4.335, 6.022, 16.563], [5.296, 3.725, 24.366], [7.883, 1.976, 23.258], [7.844, 5.702, 21.071], [8.772, 0.056, 19.027], [1.518, 3.727, 22.974], [7.078, 5.097, 17.383], [8.032, 9.065, 21.123], [9.295, 7.226, 22.769], [6.768, 0.226, 22.97], [9.468, 8.174, 16.711], [0.332, 7.158, 18.972], [0.609, 1.691, 15.105], [0.043, 3.727, 24.363], [1.972, 8.533, 16.279], [2.632, 5.479, 23.258], [1.187, 5.48, 24.782], [9.299, 0.231, 22.773], [4.944, 9.958, 13.042], [4.046, 7.225, 22.774], [6.44, 1.974, 24.784], [3.734, 0.403, 20.6], [5.382, 1.575, 20.606], [8.14, 1.514, 21.094], [9.832, 0.238, 20.709], [4.924, 0.872, 16.219], [2.932, 8.067, 14.359], [5.194, 5.627, 20.848], [10.272, 1.514, 17.162], [0.043, 7.227, 24.355], [2.727, 7.086, 19.523], [1.514, 7.228, 22.963], [3.998, 8.975, 24.73], [7.882, 8.976, 23.25], [9.337, 7.139, 20.627], [1.282, 6.581, 16.377], [6.766, 7.226, 22.963], [1.189, 8.974, 24.78], [8.351, 0.866, 17.182], [9.247, 8.978, 24.726], [3.996, 5.48, 24.736], [6.15, 7.777, 15.781], [7.97, 8.342, 14.86], [7.327, 3.736, 14.691], [8.301, 6.327, 15.314], [1.503, 8.442, 19.727], [6.182, 5.158, 15.679], [3.741, 8.726, 16.963], [6.446, 0.367, 18.326], [2.543, 4.295, 16.111], [9.717, 6.387, 17.218], [3.107, 4.211, 14.109], [9.602, 8.64, 14.133], [7.198, 2.448, 17.09], [8.998, 1.629, 14.982], [2.285, 2.155, 16.389], [7.665, 10.03, 15.84], [3.463, 1.03, 18.68], [0.119, 8.862, 20.772], [8.301, 6.781, 18.855], [5.237, 9.366, 20.55], [2.761, 9.054, 21.015], [5.321, 5.708, 14.132], [0.755, 3.77, 15.323], [6.192, 7.615, 12.74], [4.649, 3.586, 16.284], [9.111, 5.144, 11.754], [4.511, 7.839, 13.354], [5.524, 3.738, 19.095], [4.958, 7.56, 17.173], [5.247, 1.985, 17.603]]}, "structure_after_r2SCAN": {"cell_angstrom": [10.5, 10.5, 30.0], "elements": "O O Si O O O O Si Si O O Si O O O Si O O Si Si Si O O Si O O O Si O O Si Si O O O O O Si Si O O O Si Si O O Si O O Si O O O O O O O O O Si O Si Si O O O O Si Si O O Si Hf O O O Hf Hf O O O Hf O Hf O Hf Hf O O Hf Hf O O O O Hf O O O O Hf Hf O Hf Hf O O O O O O O O O Hf Hf Hf Hf O O O O O Hf O O Hf O O O O Hf O O O Hf Hf O O O Hf O O O U O O Al U O O U U O O O O O O O O O O O O O O O O U O Al U", "tags": "10001011101011000110110111110011001110110101000100010101111001010000100011221212111121222222212221121212211211221112122212211111111212221122122111111111111111111111111111111", "positions_angstrom": [[8.997, 2.742, 10.166], [0.514, 7.755, 8.011], [7.578, 5.099, 6.049], [5.448, 2.96, 7.403], [9.4, 0.035, 11.089], [6.96, 9.418, 5.832], [7.395, 9.237, 10.005], [8.038, 2.392, 14.006], [3.386, 0.082, 9.48], [1.35, 4.02, 5.465], [8.704, 7.784, 11.592], [0.034, 3.964, 6.449], [0.812, 1.745, 10.602], [6.245, 0.777, 11.005], [3.249, 5.728, 5.695], [6.077, 6.374, 8.303], [7.47, 6.648, 5.475], [9.693, 6.297, 9.54], [9.81, 1.323, 10.147], [3.808, 7.034, 6.459], [3.318, 4.134, 12.495], [3.111, 7.414, 11.454], [5.039, 7.69, 5.63], [6.289, 0.319, 12.596], [10.595, 4.685, 17.911], [8.822, 2.76, 12.649], [3.089, 2.649, 11.916], [5.576, 4.654, 10.628], [6.71, 7.757, 7.736], [0.316, 5.029, 7.641], [6.248, 10.303, 9.647], [9.58, 6.523, 11.128], [4.504, 6.445, 7.833], [2.979, 3.756, 7.536], [4.642, 4.914, 11.928], [2.809, 0.256, 10.995], [6.845, 3.814, 11.125], [4.164, 3.02, 8.36], [8.427, 3.654, 11.374], [7.527, 9.707, 12.69], [4.05, 3.232, 5.212], [1.859, 6.046, 9.576], [5.555, 2.891, 5.797], [8.339, 9.321, 11.309], [9.461, 0.794, 8.643], [3.743, 1.508, 8.769], [9.966, 0.881, 7.114], [6.744, 1.493, 13.59], [0.534, 10.145, 6.801], [2.902, 4.169, 5.945], [2.411, 9.718, 8.54], [6.078, 6.005, 9.874], [6.595, 4.036, 5.285], [2.779, 4.184, 18.119], [0.008, 2.388, 6.837], [1.332, 1.253, 13.201], [4.751, 9.707, 9.574], [2.064, 5.0, 11.998], [0.528, 6.96, 11.678], [0.559, 6.25, 8.652], [9.084, 4.483, 5.883], [1.972, 1.459, 11.736], [1.488, 8.949, 7.455], [4.594, 3.832, 9.661], [8.576, 0.774, 6.303], [6.12, 1.372, 5.622], [6.996, 5.216, 7.584], [7.029, 0.372, 6.558], [1.935, 6.375, 11.174], [2.605, 8.134, 6.569], [6.599, 0.377, 8.182], [6.583, 7.89, 6.112], [1.75, 0.701, 17.859], [0.257, 5.513, 20.851], [6.574, 5.355, 24.7], [1.655, 0.107, 22.894], [4.441, 3.55, 20.709], [2.766, 8.854, 23.176], [1.114, 0.78, 19.751], [9.432, 3.606, 22.696], [2.893, 4.824, 20.934], [4.534, 7.406, 20.553], [1.552, 10.331, 15.777], [7.058, 0.025, 20.205], [4.132, 1.857, 24.664], [1.619, 5.33, 19.494], [0.179, 0.104, 24.281], [4.185, 0.108, 22.7], [9.38, 1.857, 24.656], [2.769, 1.857, 23.185], [8.016, 5.355, 23.172], [9.379, 5.36, 24.652], [6.575, 8.85, 24.701], [3.072, 2.042, 21.107], [1.323, 1.855, 24.708], [5.43, 0.102, 24.285], [4.182, 3.604, 22.701], [1.753, 9.204, 18.105], [5.688, 7.111, 18.801], [6.901, 3.603, 22.893], [6.821, 5.451, 19.34], [5.429, 7.102, 24.278], [4.577, 6.131, 16.348], [5.43, 3.603, 24.286], [8.018, 1.854, 23.178], [7.982, 5.606, 20.97], [8.958, -0.05, 18.97], [1.652, 3.605, 22.895], [7.127, 5.078, 17.233], [8.197, 8.955, 21.03], [9.429, 7.104, 22.689], [6.902, 0.104, 22.891], [9.698, 8.118, 16.648], [0.512, 7.049, 18.888], [0.766, 1.668, 15.093], [0.177, 3.605, 24.284], [2.244, 8.499, 16.169], [2.766, 5.357, 23.178], [1.322, 5.358, 24.702], [9.434, 0.109, 22.693], [4.982, 10.036, 13.115], [4.18, 7.102, 22.694], [6.574, 1.851, 24.704], [3.865, 0.296, 20.527], [5.518, 1.468, 20.488], [8.287, 1.39, 21.012], [9.994, 0.082, 20.663], [5.165, 0.966, 16.142], [3.084, 8.018, 14.22], [5.346, 5.506, 20.759], [10.491, 1.436, 17.114], [0.177, 7.104, 24.276], [2.893, 6.978, 19.458], [1.649, 7.105, 22.884], [4.132, 8.853, 24.651], [8.016, 8.854, 23.17], [9.498, 7.0, 20.554], [1.51, 6.554, 16.351], [6.9, 7.104, 22.883], [1.324, 8.852, 24.701], [8.552, 0.848, 17.188], [9.381, 8.856, 24.646], [4.13, 5.358, 24.656], [6.631, 7.761, 16.064], [8.237, 8.318, 14.891], [7.38, 3.752, 14.581], [8.603, 6.27, 15.243], [1.675, 8.338, 19.645], [6.366, 5.3, 15.494], [4.009, 8.755, 16.833], [6.636, 0.318, 18.234], [2.791, 4.219, 16.102], [9.964, 6.3, 17.14], [3.468, 4.265, 14.103], [9.793, 8.677, 14.047], [7.42, 2.436, 17.107], [9.174, 1.726, 14.952], [2.467, 2.155, 16.384], [7.977, 10.053, 15.791], [3.66, 0.935, 18.584], [0.287, 8.718, 20.695], [8.513, 6.6, 18.728], [5.38, 9.265, 20.465], [2.91, 8.941, 20.932], [5.898, 6.286, 13.909], [1.057, 3.747, 15.183], [5.755, 7.858, 11.763], [4.809, 3.634, 16.242], [9.024, 5.125, 11.689], [4.476, 7.939, 12.961], [5.73, 3.632, 19.043], [5.209, 7.597, 17.161], [5.456, 1.975, 17.594]]}, "run_times": ["melt and quench of 2 cells with the learned potential PET-MAD, 64 runs (173 atoms): 2,999 to 6,741 s each on 4 vCPUs (AMD EPYC, Intel Xeon).", "r²SCAN relaxation, 126 runs (173 atoms): 633 to 6,068 s each on 16 vCPUs (AMD EPYC, Intel Xeon).", "HSE06 single point, 4 runs (173 atoms): 687 to 966 s each on 16 vCPUs (AMD EPYC, Intel Xeon)."]}